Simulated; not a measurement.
{"formula": "SiC", "space_group": "R3m", "property": "point defect", "of": {"defect": "As on Si's site", "site": ["Si", "3a", 0, 0, 0.2963]}, "method": {"name": "HSE06 supercell at one k-point, with the atoms held where r²SCAN left them after a search in PBEsol, and corrected for its size", "program": "VASP 6.6.1, with our DFT code for the band gap and the permittivities, and pydefect 0.10.1 for the correction", "known_error": "Twenty donors' levels were 0.13 eV from measured ones on average, but the eight deeper than 0.1 eV were 0.3 off and the worst 1.2."}, "notes": ["Only the nearest neighbours are listed, so longer bonds may be left out.", "The remaining notes are on the crystal's structure and ground state.", "The gap in r²SCAN is typically 20 to 30% too narrow, by our tests."], "caution": "Some of these results are doubtful; see the notes after them.", "values": {"host_band_gap_eV": 2.92, "stable_charges": [1, 0], "transition_levels": [{"charges": "+1/0", "above_valence_band_eV": 2.86, "below_conduction_band_eV": 0.06, "kind": "shallow donor"}]}, "measured": ["Measured on SiC (4H, P63mc): defect level below the conduction band 66.8 meV (for As, donor, hexagonal site).", "Measured on SiC (4H, P63mc): defect level below the conduction band 0.067 eV (for As, donor, hexagonal site, Hall effect).", "Measured on SiC (4H, P63mc): defect level below the conduction band 127 meV (for As, donor, cubic site)."], "structure": {"cell": {"a": 3.078, "c": 68.004}, "sites": [["Si", "3a", 0, 0, 0], ["Si", "3a", 0, 0, 0.0741], ["Si", "3a", 0, 0, 0.1482], ["Si", "3a", 0, 0, 0.2223], ["Si", "3a", 0, 0, 0.2963], ["Si", "3a", 0, 0, 0.4445], ["Si", "3a", 0, 0, 0.5926], ["Si", "3a", 0, 0, 0.7037], ["Si", "3a", 0, 0, 0.8519], ["C", "3a", 0, 0, 0.0278], ["C", "3a", 0, 0, 0.1019], ["C", "3a", 0, 0, 0.1759], ["C", "3a", 0, 0, 0.25], ["C", "3a", 0, 0, 0.3241], ["C", "3a", 0, 0, 0.4723], ["C", "3a", 0, 0, 0.6205], ["C", "3a", 0, 0, 0.7316], ["C", "3a", 0, 0, 0.8797]], "relaxed_in": "r²SCAN", "starting_structure": "a measured one from the Crystallography Open Database"}, "ground_state": {"method": "r²SCAN", "program": "our DFT code", "energy_above_hull_meV_per_atom": 0, "magnetic_order": "none"}, "notes_on_the_results": {"notes": ["Charges from +1 to −1 were calculated, in a supercell of 162 atoms whose images lie 9.2 Å apart. There, at one mean-value k-point, away from Γ, VASP relaxed twelve defect structures with PBEsol, and then, with r²SCAN, the best at each charge that the defect held. A relaxation stops, often at its first step in the second functional, once it is predicted to gain under 4 meV more in the first or 8 meV in the second, and that gain is counted. One that runs out of steps may have up to 50 meV left. The size correction (after Kumagai and Oba) uses a static permittivity of 9.8 to 10.3 by axis. Of three sites it is on the one that is lowest at a charge of +1, by 0.02 and 0.04 eV in PBEsol. Its other charges were started only there, and on another site its levels may differ. Of the nine sites that Si has, only three were calculated.", "VASP then ran HSE06 on two of the defect's structures and on the perfect cell, with the atoms held. Those are the states that were stable in r²SCAN or might become so, and the hybrid hasn't tested any other charge. The valence-band top is the perfect cell's highest level, moved by r²SCAN's step from its k-point to the true top, and the gap of 2.9 eV is HSE06's by our DFT code.", "As the Fermi level rises through the gap, the defect's charge goes from +1 to 0. (+1/0) is shallow: no deeper state of its electron was found, and a hydrogen-like model with a calculated band mass of 0.4 free-electron masses binds it by roughly 0.055 eV. No negative state was found to be stable in the gap.", "Counting from the valence-band top, the study from r²SCAN's energies, in the same gap, has (+1/0) shallow, about 0.055 eV from the conduction-band bottom by a hydrogen-like model.", "At a charge of +1, it has 4 C at 1.93 Å, where Si had 4 C at 1.88 Å.", "At a charge of −1 the extra electrons spread widely from each of the search's usual starting structures that settled in PBEsol, whose conduction band lies too low. So four distorted starting structures were relaxed again at a k-point where that band lies 0.35 eV higher. None gave a settled structure with those electrons localised in the gap. A DX centre isn't ruled out.", "A shallow level's depth isn't the hybrid's own, since the model takes its mass and permittivity from the study in r²SCAN. HSE06 often makes so wide a gap too narrow, by a few tenths of an eV or, in the widest, by over 2 eV, so levels may lie further from one edge or both than is given, and one just inside the true gap may be missed."]}, "run_times": {"this_property": ["Our DFT code, r²SCAN single point (18 atoms, 64 k-points): 4 s on 4 vCPUs (Intel Xeon 6975P-C).", "Our DFT code, HSE06 single point with band energies (18 atoms, 64 k-points, bands at 2 k-points): 58 s on 16 vCPUs (Intel Xeon).", "Our DFT code, r²SCAN single point with band energies (18 atoms, 100 k-points, bands at 4 k-points): 8 s on 4 vCPUs (AMD EPYC).", "Our DFT code, r²SCAN DFPT Γ-point phonons, permittivity and Born charges with their ground state (18 atoms, 64 k-points, further k-points of its own for the field's response): 91 s on 4 vCPUs (Intel Xeon 6975P-C).", "pydefect, finite-size charge corrections, 14 runs: 2 to 4 s each on 4 vCPUs, summing to 44 s.", "Its runs, timed or not, include those on the perfect crystal, and the semilocal search for the defect's structures."]}}